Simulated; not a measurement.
{"formula": "Ce6NiBr10", "space_group": "P-1", "property": "altermagnetism and spin splitting", "method": {"name": "r²SCAN+rVV10", "program": "dft", "known_error": "Its classing of a given order agreed with a second analysis for all 137 antiferromagnets in our tests, so it is as sure as the calculated order and structure."}, "notes": ["These values belong to the calculated collinear order, which may well not be the real one, and another order would have others.", "The remaining notes are on the crystal's structure and ground state.", "r²SCAN leaves the 4f electron of trivalent Ce at the Fermi level, which can make an insulator a metal. A partly filled 4f shell has several states in r²SCAN, and a calculation can end in one that is up to 0.1 eV per atom above the lowest.", "Beside the open 4f shell of trivalent Ce, Eu or Yb, the gap in r²SCAN+rVV10 usually opens at the 4f levels, and was 4 to 8 times too narrow in our tests on five oxides.", "r²SCAN+rVV10 can choose the wrong magnetic order, or give one to a crystal that really has none."], "caution": "The crystal's structure or ground state is in some doubt; see the notes after the results.", "values": {"is_altermagnet": false, "largest_spin_moment_within_a_sphere_μB": 1.1}, "structure": {"cell": {"a": 7.573, "b": 9.379, "c": 9.461, "alpha": 110.98, "beta": 107.63, "gamma": 97.38}, "sites": [["Ce", "2i", 0.0154, 0.8904, 0.6878], ["Ce", "2i", 0.1294, 0.752, 0.0448], ["Ce", "2i", 0.3763, 0.1952, 0.1498], ["Ni", "1a", 0, 0, 0], ["Br", "2i", 0.0936, 0.8301, 0.3698], ["Br", "2i", 0.1882, 0.6276, 0.725], ["Br", "2i", 0.2657, 0.4613, 0.0746], ["Br", "2i", 0.3909, 0.2833, 0.4833], ["Br", "2i", 0.4429, 0.0787, 0.8217]], "relaxed_in": "r²SCAN+rVV10", "starting_structure": "a guess, made by putting other elements into another crystal's structure, and relaxing or resizing it with learned potentials"}, "ground_state": {"method": "r²SCAN+rVV10", "program": "dft", "energy_above_hull_meV_per_atom": 40, "magnetic_order": "antiferromagnetic", "kind_of_order_is_decided_in_this_method": false}, "notes_on_the_results": {"notes": ["In the calculated order, spins are parallel out to 3.85 Å, and opposed in all of the Ce2–Ce3 pairs at 3.89 Å and in half of the Ce1–Ce2 pairs at 3.93 Å. An element's sites are numbered as they come in the structure. The real crystal's pattern can be another.", "It isn't an altermagnet, since a translation takes one spin's atoms to the other's, which makes the two spins' bands the same at every k-point. None of the orders that were searched is one.", "The remaining notes are on the crystal's structure and ground state.", "The magnetic order is undecided, since the states that were compared may fill their orbitals differently."]}}